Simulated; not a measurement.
{"material": "amorphous SiO₂/largely crystalline HfO₂ with an oxide layer of 50% Gd and 50% Sm", "family": "dipole layers between amorphous silica and largely crystalline hafnia", "design": {"dopant": "Sm", "codopant": "Gd", "share": 50}, "added_cations_1e14_per_cm2": {"Gd": 3.63, "Sm": 3.63}, "method": "Learned potentials made this structure. NEP89 quenched the two films, and PET-MAD relaxed them, and then, with every mass set to 25 u, melted the middle of the stack at 5000 K, held it at 3200 K for 4.5 ps, cooled it to 1400 K in 9 ps and then to 100 K, and relaxed it. r²SCAN in VASP at 420 eV (PAW, Γ point, dipole correction) then relaxed it for up to 12 steps, towards 0.12 eV/Å. Atoms tagged 0 stayed where the potentials put them, and those tagged 2 moved as one body. A threshold shift is the vacuum step of a blank, which is the same stack with a layer of HfO₂, less this stack's. The learned potential is poor for open 4f shells, so it melted Y in place of Gd, and only the DFT relaxation tells the two apart. There Gd is trivalent, with its 4f electrons held in the core, so their levels are left out of the gap. The learned potential is poor for open 4f shells, so it melted Y in place of Sm, and only the DFT relaxation tells the two apart. There Sm is trivalent, with its 4f electrons held in the core, so their levels are left out of the gap. Our DFT code has no PAW file of Eu, Gd or Yb with 4f in the core, so VASP calculated these cells. The undoped ones are our DFT code's.", "check_against_measurements": "This method missed its check: for six elements, differences between mean shifts were 0.32 V off, where 0.25 was allowed and predicting no change gives 0.44. That supports a large change's direction, and not its size. The other quantities are unchecked. Measured with Gd alone, in other stacks: about −0.35 V from a cap of unknown dose, though +0.11 V without the gate's silicon overlayer (Caraveo-Frescas et al., Applied Physics Letters, 2012). No measured shift was compared for Sm.", "limits": "There is no silicon channel, gate metal or fixed charge, and the layer was put at the interface by hand. The potentials have no explicit long-range electrostatics. PET-MAD's energies favour large dipoles more than r²SCAN's do, so it probably exaggerates differences between layers. The slab's free faces can set its gap. The melt's height is fixed by an assumed volume for each oxide, which the added thickness mostly repeats.", "note": "This is one small glass. Its step scatters from glass to glass by 0.6 to 1.2 V, depending on the layer, so only the mean of many is a prediction. A state's shares are of its weight inside VASP's PAW spheres, and another division would give other shares.", "caution": "Some of these results are doubtful; see the notes after them.", "zero_of_the_shifts": "The blank only adds HfO₂ to HfO₂, which should shift nothing, yet its vacuum step lies 0.26 ± 0.05 V from that of the stack with no layer, for an unknown cause. So the zero of these shifts is unsure by about that much, and those from the blank were mostly more negative than the measured ones.", "threshold_shift_of_all_cells_V": {"mean": -0.564, "standard_error": 0.083, "cells": 127, "mean_from_the_stack_with_no_layer": -0.296}, "r2SCAN": {"vacuum_step_hafnia_less_silica_eV": -0.802, "slab_gap_eV": 4.287, "highest_filled_state_shares": {"O": 0.95, "Si": 0.0, "Hf": 0.05, "Sm": 0.0, "Gd": 0.0}, "lowest_empty_state_shares": {"O": 0.27, "Si": 0.03, "Hf": 0.14, "Sm": 0.28, "Gd": 0.29}, "threshold_shift_V": -0.887, "largest_force_left_eV_per_angstrom": 0.473, "dopants": {"Gd": {"effective_coordination_number": 4.97, "oxygen_bond_angstrom": 2.262, "share_of_its_oxygens_on_Si": 0.43, "share_of_its_oxygens_on_Hf": 0.5}, "Sm": {"effective_coordination_number": 5.96, "oxygen_bond_angstrom": 2.325, "share_of_its_oxygens_on_Si": 0.35, "share_of_its_oxygens_on_Hf": 0.65}}, "Si_O_Si_bridges": 42, "oxygens_on_one_Si": 12, "O_O_bonds": 0}, "structure_from_the_learned_potentials": {"cell_angstrom": [10.5, 10.5, 29.0], "elements": "O O O O O O O O O Si O O Si Si O Si Si Si O O O O O O O Si O O O O O Si O O O O O O O O O O Si Si Si O Si O O O Si O O O Si Si O O Si Si Si O Si O Si Si O O Si O Si Si O Hf O O O O O O O Hf Hf O O O Hf Hf O Hf O O O Hf Hf O Hf O O O Hf O O O O O O Hf O O O O Hf O O Hf O Hf Hf O O O O Hf O Hf O O O O O Hf O Hf Hf O Hf Hf O Hf O Hf O O O Sm O O Sm O Gd O Gd Sm O O O O O O O Gd Sm Gd", "tags": "10010001001010111010110111011000110111100011001000000010111011111011000022212112122111212112221111111212121121222111112212211211122222122122212211111111111111111111", "positions_angstrom": [[2.17, 2.708, 10.005], [7.977, 2.748, 6.724], [0.426, 9.484, 7.306], [2.291, 9.247, 12.531], [2.584, 2.646, 5.596], [4.185, 0.449, 6.057], [9.515, 9.741, 5.119], [1.526, 5.858, 9.604], [2.039, 4.202, 7.623], [7.746, 1.691, 7.919], [2.861, 9.028, 15.097], [6.371, 1.012, 7.462], [3.147, 1.944, 8.948], [0.568, 9.525, 5.68], [5.476, 4.008, 13.335], [5.08, 4.428, 9.146], [1.332, 6.179, 11.153], [9.56, 9.828, 8.094], [6.081, 10.239, 10.448], [1.297, 8.131, 5.182], [8.572, 6.373, 9.852], [3.855, 0.611, 9.534], [8.597, 4.931, 5.482], [0.108, 7.215, 11.248], [7.439, 1.88, 9.596], [1.794, 3.213, 11.516], [0.085, 3.268, 6.094], [6.735, 7.661, 14.573], [4.999, 4.649, 10.756], [8.351, 9.051, 7.338], [9.152, 0.88, 7.924], [5.559, 10.349, 6.715], [3.218, 3.322, 12.344], [1.108, 4.691, 11.751], [2.138, 6.81, 7.358], [0.645, 10.271, 14.453], [9.59, 9.032, 9.533], [5.318, 2.223, 11.231], [7.623, 10.382, 14.556], [9.245, 4.48, 8.066], [2.243, 1.184, 7.749], [7.773, 6.522, 7.433], [9.237, 7.736, 10.52], [1.637, 9.036, 14.022], [9.147, 3.828, 6.558], [1.614, 5.299, 5.3], [4.803, 3.591, 11.969], [8.038, 7.598, 5.097], [1.598, 0.23, 5.347], [6.657, 4.666, 8.693], [1.607, 3.85, 6.104], [4.051, 5.562, 8.616], [10.165, 6.702, 6.462], [6.602, 9.758, 5.576], [6.558, 1.282, 10.862], [1.216, 6.734, 6.023], [2.103, 7.479, 18.483], [3.986, 8.669, 10.364], [4.771, 9.794, 9.492], [2.69, 1.112, 6.179], [3.435, 8.262, 11.855], [9.839, 4.162, 17.995], [6.893, 1.306, 14.135], [2.701, 6.816, 11.755], [0.149, 6.934, 15.409], [8.066, 5.465, 8.614], [4.409, 2.994, 8.639], [7.128, 1.003, 12.42], [8.619, 6.443, 6.061], [5.19, 9.317, 7.947], [2.451, 5.576, 8.371], [8.099, 9.102, 5.726], [5.68, 3.894, 22.086], [4.21, 7.395, 23.473], [2.914, 2.148, 23.848], [1.77, 9.376, 20.312], [5.357, 9.144, 23.899], [4.415, 5.217, 19.585], [1.94, 5.605, 20.25], [8.21, 3.896, 21.896], [9.537, 2.141, 19.729], [6.796, 5.644, 22.377], [1.546, 2.147, 22.373], [2.068, 0.16, 18.011], [7.156, 5.688, 19.982], [5.349, 1.283, 14.653], [1.547, 9.146, 22.371], [0.737, 5.702, 18.491], [0.108, 2.144, 23.9], [3.206, 0.366, 19.76], [7.255, 5.604, 16.689], [2.915, 9.149, 23.846], [2.914, 5.65, 23.847], [4.21, 0.394, 23.476], [8.535, 3.99, 19.751], [4.366, 2.171, 19.955], [5.942, 2.033, 18.656], [5.242, 9.09, 16.437], [10.025, 7.386, 18.33], [7.643, 2.548, 14.811], [5.841, 9.141, 18.418], [2.96, 7.396, 21.889], [4.306, 9.091, 19.87], [5.355, 5.644, 23.899], [0.959, 7.544, 14.124], [8.164, 5.647, 23.852], [7.083, 2.108, 20.308], [0.672, 9.053, 18.715], [0.43, 3.897, 22.087], [7.062, 9.123, 20.207], [0.431, 7.397, 22.086], [0.108, 9.146, 23.899], [9.461, 7.396, 23.479], [9.635, 9.142, 20.101], [9.92, 0.086, 18.029], [5.639, 5.243, 17.89], [1.818, 2.029, 20.179], [7.939, 7.308, 16.051], [4.209, 3.894, 23.477], [8.21, 0.396, 21.894], [5.075, 7.209, 18.358], [8.166, 2.148, 23.854], [8.212, 7.395, 21.894], [3.066, 3.754, 19.828], [9.717, 5.638, 20.032], [6.797, 2.146, 22.379], [4.678, 0.445, 18.182], [1.065, 6.156, 16.441], [4.896, 3.31, 17.434], [2.96, 0.396, 21.89], [5.682, 0.396, 22.087], [9.463, 0.395, 23.477], [0.431, 0.396, 22.083], [1.545, 5.648, 22.373], [3.541, 7.162, 19.779], [5.357, 2.145, 23.903], [6.798, 9.146, 22.376], [8.532, 0.358, 19.766], [5.684, 7.395, 22.086], [9.46, 3.895, 23.48], [8.166, 9.148, 23.852], [8.49, 7.382, 19.742], [2.957, 3.896, 21.892], [0.107, 5.646, 23.901], [8.247, 8.248, 11.656], [9.332, 0.034, 15.929], [7.219, 0.451, 18.183], [7.256, 3.6, 18.166], [8.638, 3.938, 16.18], [10.174, 2.109, 15.987], [3.765, 0.229, 16.19], [2.842, 2.114, 15.409], [4.575, 7.51, 15.157], [0.595, 2.154, 18.185], [7.579, 8.079, 17.889], [9.34, 5.956, 15.16], [9.768, 8.309, 15.87], [0.833, 2.205, 12.263], [4.689, 8.208, 12.882], [4.626, 5.544, 16.106], [1.938, 3.951, 18.214], [6.796, 9.037, 12.841], [1.076, 1.909, 14.311], [4.538, 3.469, 15.213]]}, "structure_after_r2SCAN": {"cell_angstrom": [10.5, 10.5, 29.0], "elements": "O O O O O O O O O Si O O Si Si O Si Si Si O O O O O O O Si O O O O O Si O O O O O O O O O O Si Si Si O Si O O O Si O O O Si Si O O Si Si Si O Si O Si Si O O Si O Si Si O Hf O O O O O O O Hf Hf O O O Hf Hf O Hf O O O Hf Hf O Hf O O O Hf O O O O O O Hf O O O O Hf O O Hf O Hf Hf O O O O Hf O Hf O O O O O Hf O Hf Hf O Hf Hf O Hf O Hf O O O Sm O O Sm O Gd O Gd Sm O O O O O O O Gd Sm Gd", "tags": "10010001001010111010110111011000110111100011001000000010111011111011000022212112122111212112221111111212121121222111112212211211122222122122212211111111111111111111", "positions_angstrom": [[2.14, 2.666, 9.976], [7.977, 2.748, 6.724], [0.426, 9.484, 7.306], [2.898, 8.937, 12.431], [2.584, 2.646, 5.596], [4.185, 0.449, 6.057], [9.515, 9.741, 5.119], [1.389, 5.668, 9.529], [2.039, 4.202, 7.623], [7.746, 1.691, 7.919], [3.515, 8.211, 14.911], [6.371, 1.012, 7.462], [3.147, 1.907, 8.962], [0.568, 9.525, 5.68], [5.128, 4.116, 13.516], [5.067, 4.404, 9.177], [1.473, 6.07, 11.085], [9.56, 9.828, 8.094], [6.185, 10.297, 10.361], [1.297, 8.131, 5.182], [8.668, 6.354, 9.826], [3.864, 0.58, 9.583], [8.597, 4.931, 5.482], [0.3, 7.168, 11.212], [7.486, 1.947, 9.572], [1.768, 3.086, 11.511], [0.085, 3.268, 6.094], [7.39, 6.989, 14.163], [4.934, 4.505, 10.802], [8.351, 9.051, 7.338], [9.152, 0.88, 7.924], [5.559, 10.349, 6.715], [3.225, 2.889, 12.312], [1.301, 4.624, 11.799], [2.138, 6.81, 7.358], [1.219, 9.449, 14.251], [9.7, 8.987, 9.486], [5.597, 2.208, 11.505], [8.11, 10.132, 14.377], [9.245, 4.48, 8.066], [2.243, 1.184, 7.749], [7.773, 6.522, 7.433], [9.431, 7.68, 10.461], [2.299, 8.335, 13.845], [9.147, 3.828, 6.558], [1.614, 5.299, 5.3], [4.764, 3.496, 12.081], [8.038, 7.598, 5.097], [1.598, 0.23, 5.347], [6.657, 4.666, 8.693], [1.607, 3.85, 6.104], [4.051, 5.562, 8.616], [10.165, 6.702, 6.462], [6.602, 9.758, 5.576], [6.738, 1.266, 10.873], [1.216, 6.734, 6.023], [3.307, 6.64, 17.862], [4.306, 8.531, 10.217], [4.877, 9.822, 9.472], [2.69, 1.112, 6.179], [3.883, 7.892, 11.621], [11.064, 3.341, 17.531], [7.368, 1.035, 13.94], [2.984, 6.6, 11.314], [0.988, 6.064, 14.866], [8.066, 5.465, 8.614], [4.411, 2.959, 8.666], [7.519, 0.815, 12.251], [8.619, 6.443, 6.061], [5.19, 9.317, 7.947], [2.451, 5.576, 8.371], [8.099, 9.102, 5.726], [6.96, 3.056, 21.551], [5.49, 6.556, 22.938], [4.194, 1.31, 23.313], [3.089, 8.386, 19.793], [6.637, 8.306, 23.364], [5.579, 4.584, 19.39], [3.1, 4.771, 19.696], [9.49, 3.058, 21.361], [10.777, 1.327, 19.255], [8.076, 4.806, 21.842], [2.826, 1.309, 21.838], [3.244, -0.702, 17.632], [8.364, 4.881, 19.428], [5.804, 0.918, 14.43], [2.827, 8.308, 21.836], [1.917, 4.908, 17.974], [1.388, 1.306, 23.365], [4.442, -0.398, 19.3], [8.351, 4.92, 16.41], [4.195, 8.311, 23.311], [4.194, 4.812, 23.312], [5.49, -0.444, 22.941], [9.817, 3.147, 19.239], [5.638, 1.304, 19.656], [7.128, 1.26, 18.273], [6.062, 8.2, 16.054], [11.22, 6.602, 17.817], [7.991, 2.368, 14.508], [6.996, 8.413, 17.898], [4.24, 6.558, 21.354], [5.554, 8.395, 19.39], [6.635, 4.806, 23.364], [1.781, 6.796, 13.621], [9.444, 4.809, 23.317], [8.356, 1.237, 19.812], [1.902, 8.219, 18.229], [1.71, 3.059, 21.552], [8.327, 8.301, 19.652], [1.711, 6.558, 21.551], [1.388, 8.308, 23.364], [10.741, 6.558, 22.944], [10.891, 8.301, 19.629], [11.124, -0.752, 17.608], [6.908, 4.551, 17.814], [3.101, 1.294, 19.602], [8.783, 6.492, 15.436], [5.489, 3.055, 22.942], [9.49, -0.442, 21.359], [6.432, 6.494, 18.164], [9.446, 1.31, 23.318], [9.492, 6.557, 21.359], [4.392, 2.973, 19.237], [10.905, 4.857, 19.501], [8.077, 1.308, 21.844], [5.853, -0.244, 17.665], [1.966, 5.226, 15.813], [5.852, 2.708, 17.542], [4.24, -0.442, 21.355], [6.962, -0.442, 21.551], [10.743, -0.444, 22.942], [1.711, -0.442, 21.547], [2.825, 4.809, 21.838], [4.687, 6.485, 19.3], [6.637, 1.307, 23.368], [8.078, 8.307, 21.841], [9.787, -0.452, 19.282], [6.964, 6.557, 21.55], [10.74, 3.057, 22.945], [9.446, 8.31, 23.316], [9.707, 6.621, 19.208], [4.237, 3.058, 21.357], [1.387, 4.808, 23.366], [8.504, 8.235, 11.608], [9.934, -0.859, 15.752], [8.421, -0.303, 17.693], [8.419, 2.786, 17.736], [9.66, 3.204, 15.671], [10.87, 1.246, 15.5], [4.658, -0.582, 15.816], [3.281, 1.301, 15.513], [5.226, 6.517, 14.84], [1.835, 1.345, 17.512], [8.749, 7.53, 17.177], [10.171, 5.163, 14.491], [10.633, 7.396, 15.392], [0.741, 2.087, 12.189], [5.13, 7.631, 12.597], [5.632, 4.908, 16.203], [3.265, 3.264, 17.546], [7.054, 8.766, 12.864], [1.812, 1.043, 13.825], [4.822, 2.98, 15.509]]}, "notes_on_the_results": {"known_limit": "Where our DFT code holds a lanthanide's 4f shell in the core, it uses pslibrary's PAW files with an added f projector. That projector was set by agreement with VASP, so a repeat in VASP isn't wholly independent. "}, "run_times": ["melt and quench of 2 cells with the learned potential PET-MAD, 64 runs (164 atoms): 3,923 to 6,856 s each on 4 vCPUs (AMD EPYC).", "r²SCAN relaxation in VASP, 127 runs (164 atoms): 1,276 to 7,498 s each on 16 vCPUs (AMD EPYC, Intel Xeon).", "HSE06 single point in VASP, 4 runs (164 atoms): 1,474 to 2,266 s each on 16 vCPUs (AMD EPYC)."]}